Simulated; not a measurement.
{"formula": "C10H7N3O", "space_group": "P-1", "property": "Bader charges", "method": {"name": "r²SCAN+rVV10, with Bader's analysis of the density", "program": "our DFT code", "known_error": "In our tests on over 100 crystals, our DFT code's and VASP's mean charges of an element differed by 0.01 e in the median, and by about 0.3 e at most, in perchlorates, where our DFT code's match a calculation with all the electrons."}, "notes": ["Sites are numbered by element in the order of the structure's list, and are given only where an element's atoms differ by 0.05 e or more.", "A Bader charge is not an oxidation state: in a salt it's usually smaller, and in an alloy it also counts how the atoms share the space.", "Our own script averages the atoms' charges, and gives any maximum of the density on a bond between two like atoms of a non-metal or metalloid to those atoms.", "The remaining notes are on the crystal's structure and ground state.", "In a crystal of molecules, the gap in r²SCAN+rVV10 was typically 35 to 45% narrower than by G₀W₀ in our tests."], "structure": {"cell": {"a": 6.08, "b": 6.934, "c": 10.729, "alpha": 79.97, "beta": 76.6, "gamma": 67.52}, "sites": [["C", "2i", 0.0462, 0.2595, 0.454], ["C", "2i", 0.067, 0.2098, 0.5881], ["C", "2i", 0.0859, 0.3326, 0.2498], ["C", "2i", 0.1023, 0.1239, 0.8479], ["C", "2i", 0.1184, 0.8311, 0.1887], ["C", "2i", 0.1362, 0.7888, 0.318], ["C", "2i", 0.1509, 0.6607, 0.7056], ["C", "2i", 0.2004, 0.3607, 0.1233], ["C", "2i", 0.2892, 0.1633, 0.6254], ["C", "2i", 0.3051, 0.1202, 0.7548], ["H", "2i", 0.1168, 0.0953, 0.9486], ["H", "2i", 0.2788, 0.8228, 0.1164], ["H", "2i", 0.3086, 0.7486, 0.3468], ["H", "2i", 0.3356, 0.5574, 0.8534], ["H", "2i", 0.4468, 0.1611, 0.5526], ["H", "2i", 0.4768, 0.0824, 0.7841], ["H", "2i", 0.4875, 0.6515, 0.7089], ["O", "2i", 0.1757, 0.7075, 0.5766], ["N", "2i", 0.2035, 0.2834, 0.3544], ["N", "2i", 0.2984, 0.3821, 0.018], ["N", "2i", 0.3402, 0.6183, 0.7597]], "relaxed_in": "r²SCAN+rVV10", "starting_structure": "a measured one from the Crystallography Open Database"}, "values": {"mean_charges_e": {"C": 0.37, "H": 0.19, "O": -1.15, "N": -1.3}, "charges_of_unlike_sites_e": {"C1": 1.13, "C2": 0.01, "C3": 0.59, "C4": -0.03, "C5": -0.04, "C6": -0.03, "C7": 1.2, "C8": 0.92, "C9": -0.03, "C10": -0.02, "H1": 0.06, "H2": 0.07, "H3": 0.07, "H4": 0.52, "H5": 0.07, "H6": 0.06, "H7": 0.51, "N1": -1.24, "N2": -1.31, "N3": -1.35}, "mean_basin_volumes_Å3": {"C": 9.5, "H": 5.3, "O": 14.2, "N": 17.9}}, "ground_state": {"method": "r²SCAN+rVV10", "program": "our DFT code", "energy_above_hull_meV_per_atom": 252, "magnetic_order": "none"}, "notes_on_the_results": {"notes": ["The remaining notes are on the crystal's structure and ground state.", "Its volume ends 5% smaller than in the measured structure from which it began. The calculation leaves out thermal and zero-point expansion."]}, "run_times": {"this_property": ["Our DFT code, r²SCAN+rVV10 single point with Bader charges (42 atoms, 108 k-points): 26 s on 16 vCPUs (AMD EPYC)."]}}